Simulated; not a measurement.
{"formula": "CoO", "space_group": "I4/mmm", "property": "relaxed structure and ground state", "method": {"name": "MS2", "program": "VASP 6.6.1", "in_general": "The crystal is relaxed with density functional theory in VASP, a plane-wave PAW code, using MS2, a meta-GGA functional, with spin. DFT starts from a learned potential's guess (PET-MAD or PET-OMat) where that lies near the starting structure, and from the starting structure too where the guess goes far. A few collinear magnetic orders are tried wherever a moment survives, and the relaxation keeps the starting symmetry unless such an order lowers it. All this is at 0 K, for perfectly ordered crystals, without zero-point energy, spin–orbit coupling, a Hubbard U or long-range dispersion forces. VASP gives the energies, forces and stresses, and our own optimiser moves the atoms and the cell, with the stress corrected for the finite cutoff. In our tests, runs on one structure settled in states up to 0.17 eV per atom apart, and volumes were up to 8% too small.", "caveats": ["The ground state's runs didn't search the filling of the open d or f shell, so a state of lower energy, perhaps with a gap, may have been missed.", "In our tests on magnetic metals, MS2's runs in VASP on one structure settled in states up to 0.17 eV per atom apart."]}, "structure": {"cell": {"a": 2.909, "c": 4.481}, "sites": [["Co", "2a", 0, 0, 0], ["O", "2b", 0, 0, 0.5]], "relaxed_in": "MS2", "starting_structure": "a measured one from the Crystallography Open Database", "before_relaxation": {"space_group": "Fm-3m", "cell": {"a": 4.263}, "sites": [["Co", "4a", 0, 0, 0], ["O", "4b", 0.5, 0.5, 0.5]]}}, "values": {"volume_Å3_per_atom": 9.48, "density_g_per_cm3": 6.56, "formation_energy_eV_per_atom": -0.829, "band_gap_eV": 0.0, "magnetic_order": "antiferromagnetic", "net_spin_moment_μB_per_formula_unit": 0.0, "largest_atomic_spin_moment_μB": 2.37}, "measured": ["Measured at an unlisted temperature, in space group Fm-3m: a = 4.263 Å (Sasaki et al., Proceedings of the Japan Academy Series B, 1979; COD 1533087). The relaxed volume is 2.1% smaller. The relaxed crystal is less symmetric than the measured one: its cell's shape differs by strains of up to 5.7%."], "notes_on_the_results": {"notes": ["Relaxed CoO: space group I4/mmm, 2 atoms in the primitive cell, 9.48 Å³ per atom, 6.56 g/cm³", "The crystal began in space group Fm-3m with 2 atoms in the primitive cell, and lost some of that symmetry.", "Neighbours: Co has 6 O (4 at 2.06 and 2 at 2.24 Å) [CoO₆ octahedron]. O has 6 Co (4 at 2.06 and 2 at 2.24 Å). The shortest Co–Co distance is 2.91 Å.", "Formation energy: −0.829 eV per atom, from ferromagnetic fcc Co (space group Fm-3m, not its usual form) and O₂ molecules.", "Magnetism: antiferromagnetic, with no net moment. Spins are parallel out to 2.91 Å, and opposed in all of the Co–Co pairs at 3.04 Å and in none at 4.11 Å. The spins form alternating (001) layers, 2.2 Å apart. In the usual cubic axes of the undistorted crystal, they are (100) layers. The pairs that O bridges at over 140° are Co–O–Co at 4.11 Å (180°) and 4.48 Å (180°), all parallel. The moments within atomic spheres, whose radii are about 0.4 of each atom's shortest bond and so grow with it, are Co ±2.37, O ±0.10 μB.", "This is the lowest state found from 13 collinear starts. On one structure from earlier in the search, far from the final one, rougher runs with fewer k-points give the states these energies in meV per Co, by the share of Co–Co pairs that are opposed: this order (2/3 at 3.00 Å and none at 4.24 Å), −237; half at 3.00 Å and all at 4.24 Å, −47; parallel, 0. With each relaxed and with the full k-points, this state lies 16.2 meV per Co below parallel spins.", "The Co ions lie on a symmetry axis with their d level partly filled, and no run started from a Jahn–Teller distortion that alternates from ion to ion. So MS2 could have missed a gap that needs such a distortion, or an order of the orbitals or charges.", "Band gap (MS2): none, so it is a metal. The density of states at the Fermi level, averaged over about 0.1 eV, is 0.45 per eV per atom."]}, "run_times": {"this_calculation": ["VASP, MS2 single point, 18 runs (light settings): from 17 s (2 atoms, 9×9×9 k-mesh) to 13 min (2 atoms, 1,024 k-points, spin-polarised) on 4 vCPUs, summing to 47 min.", "The learned potential PET-OMat, finite-difference Hessian to precondition DFT's relaxation, 8 runs: from 7 s (2 atoms) to 16 s (4 atoms) on 4 vCPUs, summing to 89 s.", "VASP, MS2 relaxation, 2 runs (2 atoms, 13×13×13 k-mesh, spin-polarised, 6 steps): 44 to 52 min each on 4 vCPUs.", "VASP, MS2 relaxation, 6 runs (spin-polarised): from 3.7 min (2 atoms, 18×18×18 k-mesh, 3 steps) to 18 min (8 atoms, 300 k-points, 7 steps) on 16 vCPUs, summing to 49 min.", "VASP, MS2 single point with band energies (4 atoms, 2,916 k-points, bands at 260 k-points, spin-polarised): 5.4 min on 16 vCPUs (AMD EPYC).", "Together these used 24 vCPU-hours."]}}